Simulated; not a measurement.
{"title": "Selective deposition: binding and first reactions of Hf(NMe₂)₄ [tetrakis(dimethylamido)hafnium] on amorphous HfO₂ with 6.7 F per nm²", "notation": "A star marks what is bound to the surface. NMe₂ is dimethylamido.", "series": [{"series": "Selective deposition: Hf(NMe₂)₄ [tetrakis(dimethylamido)hafnium] on each surface", "what_changes": "the surface"}, {"series": "Selective deposition: each precursor on amorphous HfO₂ with 6.7 F per nm²", "what_changes": "the precursor"}], "method": {"slab": "The slab was cut from a glass that the learned potential PET-MAD-S 1.6 quenched from the melt, and that r²SCAN+rVV10 relaxed to zero stress. Its lower part is held, and carries three split water molecules. That potential placed the water, and annealed the slab, and r²SCAN+rVV10 then chose among several forms. The top's F atoms took the places of the hydroxyls from four split water molecules. For this record DFT relaxed all but the 49 held atoms of the slab's 97 (Hf₂₈H₆O₅₅F₈), in a periodic cell of 11.05 by 10.82 Å at 92° (1.19 nm²) that is 35 Å high.", "dft": "Plane-wave PAW DFT, with a cutoff of 570 eV (around which the plane waves fade out), the Γ point alone, Gaussian smearing of 0.01 eV and a dipole correction. Each gas is one molecule in a box, at the same cutoff. Structures were converged on r²SCAN+rVV10's own forces, to 0.03 eV/Å unless a doubt says otherwise, by our optimiser, in which a learned potential only chooses the next point. Each energy is then a single point with a search for lower electronic states, magnetic ones included. The values in HSE06-D3(BJ), optB88-vdW, rev-vdW-DF2 and ωB97M-V are such single points on r²SCAN+rVV10's structures, and not those methods' own minima or saddles.", "search_for_poses": "Poses of the whole molecule were proposed by the learned potential PET-MAD-S 1.6.0 and another learned potential, from 240 starts and by brief heating. DFT relaxed 6 of the lowest. The bound state is the lowest that stayed whole, of those and of the reactions' own starts, and a lower one may exist.", "search_for_reactions": "The sorts of reaction were chosen by rule, from the molecule's groups and the face's sites. Each was searched with the potential PET-MAD (PET-MAD-S 1.6, learned from r²SCAN without spin), with D3(BJ) added, from many docked starts at a few sites of each kind and from the lowest poses, by climbing from half-made bonds and by driving them. A second search with a learned potential proposed further paths. DFT followed the likeliest paths of the likeliest sorts, going by their tops and by how firmly their products are held. A product is its own path's, and a lower one may lie at another site. A saddle has a negative curvature in DFT, and was followed down on both sides. No barrier was searched for between the gas, the bound state and a path's own start. A lower path, or another reaction altogether, may exist.", "warnings": "The optimiser's points go through the program's interface for dynamics, which can warn of a trajectory's energy whenever the search jumps to an unrelated structure. A real change of electronic state at a given structure shows against its single point, and is then listed as a doubt.", "states": "All of these are r²SCAN+rVV10's, unless a key names another method. An atom's number is its place in the cell, and a bonded neighbour is any atom within about 1.3 times the sum of the covalent radii, which at a saddle can be a mere contact. Energies count from the surface before the step, with any arriving gas far away. An imaginary wavenumber is from DFT's curvature along a direction that the optimiser's model gave, so its size is a lower limit. A slab's gap and edges are those of the whole thin slab at its k-points, surface states and underside included, so they aren't the material's own. Where a molecule has no bound empty level, its LUMO is a state of its box. The dipole is the whole cell's, and is positive where its positive end is on top. Lists of vibrations hold the other atoms still, and so can give a smaller imaginary one. Positions are those of the molecule and the atoms that hold it, with the vacuum along +z."}, "known_errors": ["This method's transition states missed our check against measurements: r²SCAN+rVV10 put 18 of 19, mostly of small molecules on silicon and metals, lower against the gas than experiments do, and was off by 0.38 eV on average (76% of their mean size, or 3.7 decades in a rate at 250 °C), and rev-vdW-DF2 by 0.30 eV (59%). A second check judged r²SCAN+rVV10's mean errors by pass marks that we fixed beforehand. Its measurements are mostly of small molecules, and its desorptions mostly of weakly bound ones, near 200 K. The 55 free-energy barriers to desorption from metals were 22% off, mostly too high, which passes, but is no better than guessing one value for all (rev-vdW-DF2 was 30% off, mostly too low, and misses). Without Au and Ag r²SCAN+rVV10's error is 32%, which would miss. The 31 on bare oxides and graphite were 18% off, which passes (rev-vdW-DF2 was 29% off, and misses). The 20 prefactors of desorption were 1.5 decades off, mostly too high, which only just passes, but is no better than guessing one value for all. The 16 free-energy barriers to a first reaction on metals were 26% off, mostly too low, which misses (rev-vdW-DF2 was 26% off, mostly too low, and misses). The 14 free-energy barriers to a layer's decomposition on metals were 51% off, mostly too high, which misses, and is no better than guessing one value for all (rev-vdW-DF2 was 50% off, and misses). The worst was four times too high, in a perfect layer that left its fragments no free site, and 3 more layers gave no value. The 10 chances that a precursor reacts at a collision were 4.2 decades off, too high in 8, which misses, and is no better than guessing one value for all (rev-vdW-DF2 was 4.0 decades off, too high in 8, and misses). About half of those references are our estimates from the dose that saturates a face, whereas the calculation is for its best site. The 12 chances that H₂ or CH₄ reacts at a collision with a metal were 1.6 decades off, too high in 12, which passes (rev-vdW-DF2 was 1.0 decades off, too high in 10, and passes). The 43 full layers' densities were 27% off, which misses. On metals the outcome was right for 42 of 43 molecules that react on heating, and 18 of 27 that leave whole, which misses. Another 5 of its slowest cases hadn't ended. No rate was checked for a precursor of Mo, Ru or Hf, on a native oxide, or for any precursor on a layer.", "In r²SCAN+rVV10, 39 bound states moved by 0.02 eV on average (1% of the binding), and by 0.2 eV at most. The tops of 34 fastest reactions moved by 0.11 eV (11% of the barrier): four were lower by 0.1 to 0.5 eV, and three were higher, the worst by 0.8 and 1.2 eV. Once a slower reaction's top fell by 0.5 eV, which made it the fastest. Both searches share their potentials and their rules for sites, so they can miss the same path.", "Outside the rates, energies are electronic ones, extrapolated to no smearing, with no zero-point, thermal or entropy terms and no spin–orbit coupling. They hold for this slab and coverage, and the slab's size wasn't varied for this case.", "The face is one ideal slab, without steps, defects or impurities other than any that its description names, and it carries one such molecule in each cell.", "These are calculated steps on ideal slabs, and no forecast of whether or where a film grows, even where the methods agree. A rule that we built on such steps called 22 of 50 published cases of selective deposition rightly (44%), where always saying “no selectivity” gets 25.", "The fluorinated HfO₂ slab isn't in its lowest form. The values here count from the slab as it was prepared, unless they say otherwise."], "doubts": ["This is one patch of 1.2 nm² of one glass, whose sites differ from each other and from other patches'."], "binding": {"value": {"quantity": "adsorption energy, which is negative where it binds. With its sign turned it's the barrier to desorption, if none lies in the way of adsorption", "eV": {"r²SCAN+rVV10": -2.92, "HSE06-D3(BJ)": -2.93, "optB88-vdW": -2.75, "rev-vdW-DF2": -2.3, "ωB97M-V": -3.04}, "agreement": "The slab's 5 methods with dispersion agree on the sign, and span 0.74 eV, or 25% of r²SCAN+rVV10's value."}, "relaxed_poses_above_the_lowest_in_r²SCAN+rVV10_eV": "0.00, 0.06, 0.06, 0.20, 0.34, 0.37. These are the relaxations' own energies, before any search for a lower magnetic state.", "held_by": "1 bond between its Hf and the face's F and 2 bonds between its N and the face's Hf", "shortest_distances_Å": {"its Hf to the face's F": 2.25, "its N to the face's Hf": 2.38}, "its_most_stretched_bond": "Hf–N, by 8%", "states": {"the surface alone": {"bonded_neighbours_Å": {"Hf74": "O51 1.96, O66 2.03, O58 2.03, F82 2.16, F72 2.18, F95 2.25, F77 2.43", "F77": "Hf73 2.05, Hf74 2.43"}, "bader_charges_e": {"Hf74": 2.78, "F77": -0.78}, "gap_eV": {"r²SCAN+rVV10": 4.34, "HSE06-D3(BJ)": 5.45}, "band_edges_from_the_vacuum_eV": {"r²SCAN+rVV10": {"highest_filled": -7.09, "lowest_empty": -2.74}, "HSE06-D3(BJ)": {"highest_filled": -7.78, "lowest_empty": -2.34}}, "dipole_e_Å": -0.4}, "the free molecule": {"bonded_neighbours_Å": {"Hf98": "N109 2.03, N127 2.03, N118 2.03, N100 2.03", "N109": "C108 1.44, C110 1.45, Hf98 2.03"}, "bader_charges_e": {"Hf98": 2.4, "N109": -1.27}, "homo_lumo_gap_eV": {"r²SCAN+rVV10": 4.44, "HSE06-D3(BJ)": 4.78}}, "the bound molecule": {"bonded_neighbours_Å": {"Hf74": "O51 2.01, O66 2.04, O58 2.04, F72 2.22, F82 2.23, F95 2.28, F77 2.71, N109 2.38", "F77": "Hf73 2.11, Hf98 2.25, Hf74 2.71", "Hf98": "N100 2.02, N118 2.04, N127 2.13, N109 2.19, F77 2.25, C110 2.68", "N109": "C108 1.48, C110 1.48, Hf98 2.19, Hf74 2.38"}, "bader_charges_e": {"Hf74": 2.75, "F77": -0.8, "Hf98": 2.46, "N109": -1.26, "sum over the atoms from the gas": 0.2}, "gap_eV": {"r²SCAN+rVV10": 3.73, "HSE06-D3(BJ)": 4.75}, "dipole_e_Å": 0.47}}, "vibrations": {"method": "r²SCAN+rVV10, harmonic, with imaginary wavenumbers written as negative", "moving_atoms": "C8H24FHfN4", "zero_point_energy_less_the_reactants_eV": 0.19, "wavenumbers_per_cm": [3165, 3117, 3112, 3096, 3092, 3084, 3082, 3076, 3066, 3049, 3029, 3019, 2998, 2995, 2987, 2981, 2976, 2973, 2962, 2950, 2945, 2940, 2938, 2888, 1514, 1511, 1508, 1501, 1499, 1497, 1491, 1490, 1484, 1483, 1482, 1479, 1471, 1466, 1462, 1459, 1457, 1454, 1452, 1451, 1431, 1429, 1425, 1423, 1281, 1274, 1241, 1227, 1167, 1164, 1162, 1154, 1146, 1142, 1119, 1117, 1101, 1098, 1095, 1085, 1082, 1075, 1048, 1039, 978, 963, 910, 886, 545, 537, 522, 500, 489, 436, 402, 378, 346, 341, 331, 322, 320, 315, 300, 296, 288, 276, 268, 257, 251, 246, 235, 230, 210, 208, 200, 193, 178, 161, 146, 142, 123, 118, 102, 82, 71, 62, 55, 48, 35, 15]}, "positions_Å": "Hf73 7.58 11.07 15.26; Hf74 4.31 12.44 16.01; F77 6.10 10.52 16.67; Hf98 6.75 11.33 18.67; C99 6.45 8.20 18.87; N100 7.19 9.41 19.13; C101 8.40 9.13 19.89; H102 7.11 7.43 18.44; H103 6.01 7.77 19.78; H104 5.64 8.38 18.15; H105 8.16 8.62 20.83; H106 8.94 10.04 20.14; H107 9.08 8.48 19.32; C108 4.35 13.25 19.20; N109 4.73 12.12 18.32; C110 4.11 10.91 18.91; H111 4.49 12.98 20.25; H112 4.95 14.13 18.99; H113 3.30 13.51 19.04; H114 4.28 10.03 18.29; H115 3.03 11.03 19.00; H116 4.50 10.73 19.93; C117 7.18 11.64 21.73; N118 7.13 12.28 20.43; C119 7.27 13.72 20.58; H120 7.02 10.56 21.65; H121 6.41 12.05 22.40; H122 8.15 11.80 22.22; H123 7.16 14.24 19.63; H124 6.52 14.12 21.27; H125 8.26 13.98 20.99; C126 9.64 11.61 17.86; N127 8.31 12.05 17.41; C128 8.34 13.52 17.30; H129 9.71 10.52 17.89; H130 10.43 11.95 17.18; H131 9.87 12.01 18.86; H132 7.35 13.94 17.12; H133 8.77 13.98 18.21; H134 8.97 13.82 16.46"}, "reactions": [{"sort": "scission of its Hf–NMe₂ bond", "equation": "Hf(NMe₂)₄ → Hf(NMe₂)₃* + NMe₂*", "reacting_bonds": {"where_the_path's_search_began": "with the molecule's Hf brought to a F atom bonded to two Hf, and its N to a Hf atom bonded to one F and five O, across the bond between those", "bonds_to_form": ["Hf98–F77", "N100–Hf73"], "bonds_to_break": ["Hf98–N100"], "bonds_free_to_break_or_stay": ["F77–Hf73"]}, "outcome": "Two saddles were found on the path.", "doubts": ["Some of these results are doubtful; see the notes after them."], "values": [{"quantity": "barrier, from the bound molecule to the highest saddle", "eV": {"r²SCAN+rVV10": 1.37, "HSE06-D3(BJ)": 1.32, "optB88-vdW": 1.25, "rev-vdW-DF2": 1.17, "ωB97M-V": 1.5}, "agreement": "The slab's 5 methods with dispersion span 0.33 eV, or 24% of r²SCAN+rVV10's value."}, {"quantity": "energy of the highest saddle, from the reactants apart", "eV": {"r²SCAN+rVV10": -1.54, "HSE06-D3(BJ)": -1.61, "optB88-vdW": -1.5, "rev-vdW-DF2": -1.13, "ωB97M-V": -1.54}, "agreement": "The slab's 5 methods with dispersion agree on the sign, and span 0.48 eV, or 31% of r²SCAN+rVV10's value."}, {"quantity": "reaction energy with all the products on the surface, from the reactants apart", "eV": {"r²SCAN+rVV10": -3.01, "HSE06-D3(BJ)": -3.12, "optB88-vdW": -2.88, "rev-vdW-DF2": -2.43, "ωB97M-V": -3.11}, "agreement": "The slab's 5 methods with dispersion agree on the sign, and span 0.69 eV, or 23% of r²SCAN+rVV10's value."}], "notes": ["Where two minima follow each other on the path, the saddle between them wasn't located. They can differ in conformation or in bonding."], "states": [{"state": "the path's start", "is": "a minimum", "energy_eV": -2.85, "lengths_Å": {"Hf98–F77": 2.23, "N100–Hf73": 2.42, "Hf98–N100": 2.15, "F77–Hf73": 2.11}, "bonded_neighbours_Å": {"Hf73": "O59 2.01, O63 2.04, O76 2.07, O66 2.17, O67 2.46, F77 2.11, N100 2.42", "F77": "Hf73 2.11, Hf98 2.23", "Hf98": "N109 2.02, N118 2.04, N100 2.15, N127 2.18, F77 2.23, C126 2.70", "N100": "C101 1.47, C99 1.48, Hf98 2.15, Hf73 2.42"}, "bader_charges_e": {"Hf73": 2.71, "F77": -0.8, "Hf98": 2.47, "N100": -1.29, "sum over the atoms from the gas": 0.2}, "gap_eV": {"r²SCAN+rVV10": 3.75, "HSE06-D3(BJ)": 4.78}, "dipole_e_Å": 0.42, "other_bonds_since_the_reactants": "Hf74–N127 formed"}, {"state": "saddle 1", "is": "a saddle", "energy_eV": -1.67, "lengths_Å": {"Hf98–F77": 2.11, "N100–Hf73": 2.26, "Hf98–N100": 2.41, "F77–Hf73": 2.92}, "angles_deg": {"N100–Hf98–F77": 71, "Hf73–F77–Hf98": 107, "Hf98–N100–Hf73": 121, "F77–Hf73–N100": 60}, "imaginary_wavenumber_per_cm": 40, "bonded_neighbours_Å": {"Hf73": "O63 2.00, O59 2.03, O76 2.07, O66 2.14, O67 2.55, N100 2.26", "F77": "Hf98 2.11, Hf74 2.11", "Hf98": "N118 2.01, N109 2.02, N127 2.05, N100 2.41, F77 2.11", "N100": "C99 1.48, C101 1.48, Hf73 2.26, Hf98 2.41"}, "bader_charges_e": {"Hf73": 2.67, "F77": -0.81, "Hf98": 2.48, "N100": -1.27, "sum over the atoms from the gas": 0.15}, "gap_eV": {"r²SCAN+rVV10": 2.57, "HSE06-D3(BJ)": 3.54}, "dipole_e_Å": 0.09}, {"state": "intermediate 1", "is": "a minimum", "energy_eV": -1.83, "lengths_Å": {"Hf98–F77": 2.08, "N100–Hf73": 2.25, "Hf98–N100": 2.48, "F77–Hf73": 3.74}, "other_bonds_since_the_reactants": "Hf73–C101 formed"}, {"state": "intermediate 2", "is": "a minimum", "energy_eV": -1.81, "lengths_Å": {"Hf98–F77": 2.08, "N100–Hf73": 2.26, "Hf98–N100": 2.45, "F77–Hf73": 3.71}}, {"state": "saddle 2", "is": "a saddle", "energy_eV": -1.54, "lengths_Å": {"Hf98–F77": 2.05, "N100–Hf73": 2.14, "Hf98–N100": 3.24, "F77–Hf73": 3.96}, "angles_deg": {"N100–Hf98–F77": 62, "Hf73–F77–Hf98": 110, "Hf98–N100–Hf73": 138, "F77–Hf73–N100": 46}, "imaginary_wavenumber_per_cm": 25, "bonded_neighbours_Å": {"Hf73": "O59 2.00, O63 2.06, O76 2.08, O66 2.15, O67 2.40, N100 2.14", "F77": "Hf98 2.05, Hf74 2.09", "Hf98": "N127 2.00, N118 2.01, N109 2.02, F77 2.05", "N100": "C99 1.46, C101 1.47, Hf73 2.14"}, "bader_charges_e": {"Hf73": 2.65, "F77": -0.78, "Hf98": 2.45, "N100": -1.25, "sum over the atoms from the gas": 0.21}, "gap_eV": {"r²SCAN+rVV10": 3.03, "HSE06-D3(BJ)": 4.03}, "dipole_e_Å": 0.24}, {"state": "the path's end", "is": "a minimum", "energy_eV": -3.01, "lengths_Å": {"Hf98–F77": 2.16, "N100–Hf73": 2.17, "Hf98–N100": 4.53, "F77–Hf73": 4.61}, "bonded_neighbours_Å": {"Hf73": "O59 1.94, O63 2.06, O76 2.09, O66 2.19, O67 2.38, N100 2.17", "F77": "Hf74 2.07, Hf98 2.16", "Hf98": "N118 2.01, N109 2.03, N127 2.05, F77 2.16, F95 2.32, F82 2.39", "N100": "C99 1.46, C101 1.48, Hf73 2.17, Hf74 2.40"}, "bader_charges_e": {"Hf73": 2.64, "F77": -0.77, "Hf98": 2.53, "N100": -1.28, "sum over the atoms from the gas": 0.26}, "gap_eV": {"r²SCAN+rVV10": 2.66, "HSE06-D3(BJ)": 3.64}, "dipole_e_Å": -0.13, "other_bonds_since_the_reactants": "Hf74–N100, F82–Hf98 and F95–Hf98 formed, and Hf74–F95 parted"}], "vibrations_at_its_top": {"method": "r²SCAN+rVV10, harmonic, with imaginary wavenumbers written as negative", "moving_atoms": "C8H24FHfN4", "zero_point_energy_less_the_reactants_eV": 0.08, "wavenumbers_per_cm": [3109, 3083, 3079, 3072, 3072, 3052, 3051, 3022, 3015, 3005, 2996, 2995, 2985, 2984, 2974, 2950, 2947, 2943, 2942, 2936, 2931, 2914, 2908, 2874, 1522, 1514, 1510, 1507, 1495, 1491, 1487, 1485, 1480, 1479, 1473, 1472, 1467, 1464, 1462, 1461, 1457, 1453, 1448, 1443, 1433, 1431, 1427, 1414, 1286, 1283, 1280, 1234, 1171, 1165, 1160, 1151, 1150, 1149, 1144, 1123, 1100, 1100, 1099, 1096, 1084, 1079, 1076, 1057, 985, 967, 960, 912, 552, 546, 539, 533, 485, 363, 343, 332, 319, 316, 306, 296, 289, 283, 271, 261, 252, 247, 226, 222, 205, 196, 189, 185, 182, 162, 155, 141, 123, 104, 96, 86, 76, 73, 68, 58, 48, 39, 37, 35, 11, -30]}, "positions_Å": {"saddle 2": "O59 6.96 -0.39 13.55; O63 8.82 1.81 14.33; O66 6.45 1.82 15.17; O67 8.21 -2.14 14.89; Hf73 7.87 0.21 15.22; Hf74 4.57 1.68 15.92; O76 9.89 -0.29 15.32; F77 5.21 1.43 17.89; Hf98 5.26 0.19 19.53; C99 8.25 -1.35 17.85; N100 7.60 -0.16 17.32; C101 8.15 1.01 18.01; H102 9.33 -1.39 17.61; H103 8.16 -1.40 18.94; H104 7.78 -2.25 17.45; H105 7.94 0.99 19.10; H106 7.73 1.94 17.62; H107 9.25 1.07 17.94; C108 5.68 -2.76 19.32; N109 6.00 -1.59 20.12; C110 6.73 -1.94 21.32; H111 5.03 -3.45 19.86; H112 5.15 -2.46 18.40; H113 6.58 -3.31 19.04; H114 6.94 -1.05 21.91; H115 7.69 -2.42 21.08; H116 6.16 -2.65 21.94; C117 6.32 2.81 20.74; N118 5.70 1.52 20.98; C119 5.18 1.39 22.33; H120 6.62 2.93 19.70; H121 7.21 2.95 21.37; H122 5.62 3.63 20.97; H123 4.68 0.43 22.46; H124 5.99 1.46 23.07; H125 4.46 2.19 22.55; C126 2.52 -1.34 19.95; N127 3.31 -0.13 19.78; C128 2.46 1.04 19.62; H129 3.17 -2.20 20.10; H130 1.85 -1.26 20.82; H131 1.90 -1.52 19.06; H132 3.05 1.95 19.48; H133 1.82 0.94 18.73; H134 1.82 1.19 20.50", "the path's end": "O59 6.98 -0.37 13.50; O63 8.84 1.80 14.30; O66 6.49 1.93 14.99; O67 8.17 -2.14 14.91; Hf73 7.84 0.21 15.15; Hf74 4.82 1.59 16.00; O76 9.85 -0.31 15.34; F77 15.60 1.61 18.05; F82 14.20 0.04 16.72; F95 13.60 2.76 17.01; Hf98 13.58 1.20 18.73; C99 6.04 -1.09 17.47; N100 6.54 0.15 16.87; C101 7.30 0.92 17.87; H102 6.86 -1.74 17.82; H103 5.40 -0.87 18.33; H104 5.45 -1.64 16.74; H105 6.67 1.20 18.73; H106 7.68 1.85 17.44; H107 8.15 0.35 18.26; C108 13.81 -1.81 19.22; N109 13.96 -0.49 19.79; C110 14.42 -0.57 21.16; H111 13.10 -2.42 19.81; H112 13.44 -1.77 18.20; H113 14.76 -2.37 19.21; H114 14.51 0.42 21.60; H115 15.39 -1.08 21.23; H116 13.71 -1.16 21.77; C117 14.99 2.93 20.78; N118 13.72 2.58 20.18; C119 12.65 3.40 20.72; H120 15.80 2.32 20.38; H121 14.96 2.78 21.87; H122 15.25 3.98 20.60; H123 11.69 3.13 20.28; H124 12.57 3.28 21.81; H125 12.83 4.47 20.52; C126 10.76 -0.05 18.80; N127 11.56 1.10 18.44; C128 10.74 2.15 17.88; H129 11.37 -0.84 19.23; H130 9.99 0.22 19.55; H131 10.23 -0.47 17.93; H132 11.32 3.06 17.71; H133 10.26 1.85 16.93; H134 9.92 2.42 18.57"}, "notes_on_the_results": {"doubts": ["Another proposed path, which might be lower, came to nothing in DFT. The path has a hump, at which no saddle was found.", "At saddle 2 none of the step's own bonds is clearly forming or breaking: each is either well beyond a bond's length or little changed by the unstable mode, in which Hf98 moves most. So it's either a very loose saddle or that of another motion on the way, such as a group's turning. Values that rest on it are this path's, and a better path may lie lower."]}}, {"sort": "a swap of its NMe₂ for the face's F", "equation": "F* + Hf(NMe₂)₄ → NMe₂* + HfF(NMe₂)₃", "reacting_bonds": {"where_the_path's_search_began": "in place of a F atom bonded to one Hf", "bonds_to_form": ["Hf98–F97", "N127–Hf55"], "bonds_to_break": ["Hf98–N127"], "bonds_free_to_break_or_stay": ["F97–Hf55"]}, "outcome": "One saddle was found on the path.", "doubts": ["Some of these results are doubtful; see the notes after them."], "values": [{"quantity": "barrier, from the bound molecule to the highest saddle", "eV": {"r²SCAN+rVV10": 0.52, "HSE06-D3(BJ)": 0.71, "optB88-vdW": 0.59, "rev-vdW-DF2": 0.56, "ωB97M-V": 0.53}, "agreement": "The slab's 5 methods with dispersion span 0.19 eV, or 37% of r²SCAN+rVV10's value."}, {"quantity": "energy of the highest saddle, from the reactants apart", "eV": {"r²SCAN+rVV10": -2.39, "HSE06-D3(BJ)": -2.22, "optB88-vdW": -2.16, "rev-vdW-DF2": -1.74, "ωB97M-V": -2.51}, "agreement": "The slab's 5 methods with dispersion agree on the sign, and span 0.77 eV, or 32% of r²SCAN+rVV10's value."}, {"quantity": "reaction energy with all the products on the surface, from the reactants apart", "eV": {"r²SCAN+rVV10": -2.52, "HSE06-D3(BJ)": -2.42, "optB88-vdW": -2.35, "rev-vdW-DF2": -1.92, "ωB97M-V": -2.61}, "agreement": "The slab's 5 methods with dispersion agree on the sign, and span 0.69 eV, or 27% of r²SCAN+rVV10's value."}, {"quantity": "reaction energy with the by-product in the gas, from the reactants apart", "eV": {"r²SCAN+rVV10": -0.24, "HSE06-D3(BJ)": -0.24, "optB88-vdW": -0.25, "rev-vdW-DF2": -0.21, "ωB97M-V": -0.23}, "agreement": "The slab's 5 methods with dispersion agree on the sign, and span 0.04 eV, or 17% of r²SCAN+rVV10's value."}, {"quantity": "desorption energy of the by-product, which includes the surface's relaxation afterwards, with no barrier searched for", "eV": {"r²SCAN+rVV10": 2.27, "HSE06-D3(BJ)": 2.18, "optB88-vdW": 2.1, "rev-vdW-DF2": 1.71, "ωB97M-V": 2.38}, "agreement": "The slab's 5 methods with dispersion agree on the sign, and span 0.67 eV, or 30% of r²SCAN+rVV10's value."}], "states": [{"state": "the saddle", "is": "a saddle", "energy_eV": -2.39, "lengths_Å": {"Hf98–F97": 2.08, "N127–Hf55": 2.12, "Hf98–N127": 3.01, "F97–Hf55": 2.21}, "angles_deg": {"N127–Hf98–F97": 58, "Hf55–F97–Hf98": 103, "Hf98–N127–Hf55": 80, "F97–Hf55–N127": 73}, "imaginary_wavenumber_per_cm": 61, "bonded_neighbours_Å": {"Hf55": "O81 2.02, F72 2.07, F96 2.10, F94 2.11, F70 2.14, F97 2.21, N127 2.12", "F97": "Hf98 2.08, Hf55 2.21", "Hf98": "N100 2.03, N109 2.04, N118 2.20, F97 2.08, F72 2.31, F95 2.32, C110 2.86", "N127": "C126 1.46, C128 1.46, Hf55 2.12"}, "bader_charges_e": {"Hf55": 2.77, "F97": -0.78, "Hf98": 2.56, "N127": -1.27}, "gap_eV": {"r²SCAN+rVV10": 3.19, "HSE06-D3(BJ)": 4.2}, "dipole_e_Å": 0.37, "other_bonds_since_the_reactants": "F72–Hf98, Hf74–N118 and F95–Hf98 formed"}, {"state": "the path's end", "is": "a minimum", "energy_eV": -2.52, "lengths_Å": {"Hf98–F97": 2.06, "N127–Hf55": 2.07, "Hf98–N127": 3.88, "F97–Hf55": 2.22}, "bonded_neighbours_Å": {"Hf55": "O81 2.06, N127 2.07, F72 2.09, F96 2.11, F94 2.13, F70 2.14, F97 2.22", "F97": "Hf98 2.06, Hf55 2.22", "Hf98": "N109 2.03, N100 2.03, N118 2.19, F97 2.06, F95 2.20, F72 2.28, C110 2.83", "N127": "C128 1.45, C126 1.45, Hf55 2.07"}, "bader_charges_e": {"Hf55": 2.75, "F97": -0.78, "Hf98": 2.58, "N127": -1.25}, "gap_eV": {"r²SCAN+rVV10": 3.07, "HSE06-D3(BJ)": 4.06}, "dipole_e_Å": 0.37, "other_bonds_since_the_reactants": "F72–Hf98, Hf74–N118 and F95–Hf98 formed"}, {"state": "the surface after the step", "is": "a minimum", "lengths_Å": {"N127–Hf55": 2.01}, "bonded_neighbours_Å": {"Hf55": "O81 1.98, N127 2.01, F72 2.07, F96 2.13, F70 2.15, F94 2.19", "N127": "C128 1.45, C126 1.46, Hf55 2.01"}, "bader_charges_e": {"Hf55": 2.7, "N127": -1.25}, "gap_eV": {"r²SCAN+rVV10": 3.36, "HSE06-D3(BJ)": 4.38}, "band_edges_from_the_vacuum_eV": {"r²SCAN+rVV10": {"highest_filled": -5.42, "lowest_empty": -2.06}, "HSE06-D3(BJ)": {"highest_filled": -6.04, "lowest_empty": -1.67}}, "dipole_e_Å": 0.05}], "notes_on_the_results": {"doubts": ["In the saddle the molecule comes within 2.7 Å of its periodic image, so the values are those of a crowded layer."]}}], "rates": {"about": "Rates are by transition-state theory, from each named method's energies on r²SCAN+rVV10's structures, with a value for each temperature. The spread is the range of the methods' logarithms. rev-vdW-DF2 and optB88-vdW are close kin, so their agreement shows little. Gases are ideal, with their translation, rigid rotation, symmetry number and spin. Calculated vibrations are r²SCAN+rVV10's harmonic ones, of the whole molecule and of the surface's light atoms that it engages. A small imaginary one counts as real, and any under 50 cm⁻¹ is raised to that. Every site is taken to cover 0.2 nm², to match the calculated one, to ignore its neighbours and to trap each molecule that strikes it while it's empty. Desorption follows from that by detailed balance. “At once” marks a constant over kT/h, about 10¹³ s⁻¹, where this theory fails and no spread is given. A reaction's rate is how fast an unreacted site is converted for good, if that were its only reaction. A product can fall back until its by-product leaves, or until a further step uses it up, which is assumed to take a second. Only the time that a site spends unreacted is counted, so a rate can exceed that step's. The rate includes the wait for a molecule, so it can't exceed the collisions, and methods that all reach that limit may still differ on the barrier. Tunnelling, other conformers and a weakly bound molecule's free gliding are left out, so the spread isn't the whole error. These are single steps on an ideal face, and not rates of growth.", "celsius": [150, 250, 350, 450], "gas_pressure_Pa": 10, "log10_collisions_with_a_site_per_second": [4.1, 4.1, 4.0, 4.0], "the_whole_molecule": {"vibrations": "calculated", "entropy_of_adsorption_J_per_mol_K_at_250_C_and_1_bar": -293, "desorption": {"log10_prefactor_per_second_at_250_C": 23.2, "arrhenius_activation_energy_eV_at_250_C": {"r²SCAN+rVV10": 2.74, "rev-vdW-DF2": 2.12, "optB88-vdW": 2.57, "HSE06-D3(BJ)": 2.75, "ωB97M-V": 2.87}, "log10_rate_constant_per_second": {"r²SCAN+rVV10": [-9.4, -3.2, 1.1, 4.1], "rev-vdW-DF2": [-2.1, 2.8, 6.0, 8.4], "optB88-vdW": [-7.4, -1.6, 2.4, 5.2], "HSE06-D3(BJ)": [-9.6, -3.3, 0.9, 4.0], "ωB97M-V": [-11.0, -4.4, 0.0, 3.2], "spread": [8.9, 7.2, 6.0, 5.2]}}, "log10_share_of_sites_taken_if_it_did_not_react": {"r²SCAN+rVV10": [0.0, 0.0, 0.0, -0.3], "rev-vdW-DF2": [0.0, 0.0, -2.0, -4.4], "optB88-vdW": [0.0, 0.0, 0.0, -1.2], "HSE06-D3(BJ)": [0.0, 0.0, 0.0, -0.3], "ωB97M-V": [0.0, 0.0, 0.0, -0.1], "spread": [0.0, 0.0, 2.0, 4.3]}}, "reactions": [{"equation": "Hf(NMe₂)₄ → Hf(NMe₂)₃* + NMe₂*", "note": "By r²SCAN+rVV10 at 350 °C its product mostly falls back, so its rate rests on the assumed further step, and would be higher if that is quicker.", "vibrations": "calculated", "over_its_transition_state_from_the_bound_molecule": {"log10_prefactor_per_second_at_250_C": 15.4, "arrhenius_activation_energy_eV_at_250_C": {"r²SCAN+rVV10": 1.33, "rev-vdW-DF2": 1.13, "optB88-vdW": 1.2, "HSE06-D3(BJ)": 1.28, "ωB97M-V": 1.46}, "log10_rate_constant_per_second": {"r²SCAN+rVV10": [-0.4, 2.6, 4.6, 6.1], "rev-vdW-DF2": [1.9, 4.5, 6.2, 7.5], "optB88-vdW": [1.1, 3.8, 5.7, 7.0], "HSE06-D3(BJ)": [0.2, 3.1, 5.0, 6.5], "ωB97M-V": [-2.0, 1.3, 3.6, 5.2], "spread": [3.9, 3.2, 2.6, 2.3]}}, "log10_reverse_rate_constant_per_second": {"r²SCAN+rVV10": [-3.4, -0.1, 2.2, 3.8], "rev-vdW-DF2": [-1.4, 1.5, 3.5, 4.9], "optB88-vdW": [-2.3, 0.8, 2.9, 4.4], "HSE06-D3(BJ)": [-3.9, -0.5, 1.8, 3.5], "ωB97M-V": [-4.6, -1.1, 1.3, 3.0], "spread": [3.2, 2.6, 2.2, 1.9]}, "log10_rate_of_first_reaching_its_product_per_site_per_second": {"r²SCAN+rVV10": [-0.4, 2.6, 3.9, 4.0], "rev-vdW-DF2": [1.9, 3.9, 3.8, 3.1], "optB88-vdW": [1.1, 3.6, 4.0, 4.0], "HSE06-D3(BJ)": [0.2, 3.0, 4.0, 4.0], "ωB97M-V": [-2.0, 1.3, 3.4, 4.0], "spread": [3.9, 2.6, 0.6, 0.9]}, "log10_rate_per_site_per_second_if_it_were_the_only_reaction": {"r²SCAN+rVV10": [-0.4, 2.3, 2.4, 2.0], "rev-vdW-DF2": [1.9, 2.9, 0.8, -1.8], "optB88-vdW": [1.1, 2.9, 2.8, 1.4], "HSE06-D3(BJ)": [0.2, 2.9, 3.2, 2.7], "ωB97M-V": [-2.0, 1.3, 2.3, 2.1], "spread": [3.9, 1.6, 2.4, 4.5]}}, {"equation": "F* + Hf(NMe₂)₄ → NMe₂* + HfF(NMe₂)₃", "note": "By r²SCAN+rVV10 at 150 °C its product mostly falls back, so its rate rests on the assumed further step, and would be higher if that is quicker.", "vibrations": "calculated", "over_its_transition_state_from_the_bound_molecule": {"log10_prefactor_per_second_at_250_C": 12.4, "arrhenius_activation_energy_eV_at_250_C": {"r²SCAN+rVV10": 0.51, "rev-vdW-DF2": 0.55, "optB88-vdW": 0.58, "HSE06-D3(BJ)": 0.7, "ωB97M-V": 0.52}, "log10_rate_constant_per_second": {"r²SCAN+rVV10": [6.3, 7.5, 8.3, 8.9], "rev-vdW-DF2": [5.9, 7.2, 8.0, 8.6], "optB88-vdW": [5.5, 6.9, 7.8, 8.4], "HSE06-D3(BJ)": [4.1, 5.7, 6.8, 7.6], "ωB97M-V": [6.2, 7.4, 8.2, 8.8], "spread": [2.2, 1.8, 1.5, 1.3]}}, "log10_reverse_rate_constant_per_second": {"r²SCAN+rVV10": [9.8, 10.1, 10.3, 10.4], "rev-vdW-DF2": [9.2, 9.6, 9.9, 10.1], "optB88-vdW": [9.1, 9.5, 9.8, 10.0], "HSE06-D3(BJ)": [8.9, 9.4, 9.7, 9.9], "ωB97M-V": [10.1, 10.3, 10.5, 10.6], "spread": [1.2, 0.9, 0.8, 0.7]}, "desorption_of_its_by_product": {"log10_prefactor_per_second_at_250_C": 21.4, "arrhenius_activation_energy_eV_at_250_C": {"r²SCAN+rVV10": 2.14, "rev-vdW-DF2": 1.57, "optB88-vdW": 1.96, "HSE06-D3(BJ)": 2.05, "ωB97M-V": 2.24}, "log10_rate_constant_per_second": {"r²SCAN+rVV10": [-4.1, 0.8, 4.1, 6.4], "rev-vdW-DF2": [2.6, 6.2, 8.6, 10.3], "optB88-vdW": [-2.0, 2.4, 5.5, 7.6], "HSE06-D3(BJ)": [-3.0, 1.7, 4.8, 7.1], "ωB97M-V": [-5.4, -0.3, 3.2, 5.7], "spread": [8.0, 6.5, 5.4, 4.6]}}, "log10_rate_of_first_reaching_its_product_per_site_per_second": {"r²SCAN+rVV10": [4.1, 4.1, 4.0, 4.0], "rev-vdW-DF2": [4.1, 4.1, 4.0, 3.8], "optB88-vdW": [4.1, 4.1, 4.0, 4.0], "HSE06-D3(BJ)": [3.8, 4.1, 4.0, 4.0], "ωB97M-V": [4.1, 4.1, 4.0, 4.0], "spread": [0.3, 0.0, 0.0, 0.2]}, "log10_rate_per_site_per_second_if_it_were_the_only_reaction": {"r²SCAN+rVV10": [-3.5, -1.8, 2.0, 3.9], "rev-vdW-DF2": [-0.6, 3.6, 4.0, 3.8], "optB88-vdW": [-3.5, -0.2, 3.3, 3.9], "HSE06-D3(BJ)": [-4.8, -2.0, 1.9, 3.9], "ωB97M-V": [-3.9, -2.7, 0.9, 3.6], "spread": [4.2, 6.3, 3.1, 0.3]}}]}, "run_times": ["placing of the adsorbate's starts, by geometry alone: 5 s on 4 vCPUs (AMD EPYC).", "relaxations with a learned potential, and not DFT, 2 runs (134 atoms): 1 to 57 s each on one shared H100.", "anneals by molecular dynamics, and relaxations with a learned potential, and not DFT, 3 runs (105 to 134 atoms): 37 to 65 s each on one shared H100.", "search for poses with the learned potential PET-MAD-S 1.6.0 and D3 (134 atoms): 2,128 s on 16 vCPUs (AMD EPYC).", "r²SCAN+rVV10 relaxation, with the learned potential PET-MAD choosing the steps, 13 runs (97 to 134 atoms): 45 to 264 s each on 16 vCPUs (AMD EPYC, Intel Xeon).", "r²SCAN+rVV10 single point, with a search for lower electronic states, 17 runs (97 to 134 atoms): 104 to 1,092 s each on 16 vCPUs (AMD EPYC, Intel Xeon).", "r²SCAN+rVV10 relaxation of a molecule in the DFT code, with the learned potential PET-MAD choosing the steps, 2 runs (29 to 37 atoms): 95 to 141 s each on 16 vCPUs (AMD EPYC, Intel Xeon).", "r²SCAN+rVV10 single point of a molecule in the DFT code, with a search for lower electronic states, 2 runs (29 to 37 atoms): 52 to 89 s each on 16 vCPUs (AMD EPYC, Intel Xeon).", "search for the step's paths with the learned potential PET-MAD and D3(BJ), 2 runs (134 atoms): 3,708 to 11,013 s each on 16 vCPUs (AMD EPYC, Intel Xeon).", "first guesses at the step's saddles with the learned potential PET-MAD and D3(BJ), 2 runs (134 atoms): 451 to 629 s each on 16 vCPUs (AMD EPYC, Intel Xeon).", "searches for saddles and their ends with a learned potential, and not DFT, 6 runs (134 atoms): 27 to 478 s each on one shared H100.", "turning groups about their bonds, with no energies, 2 runs: 3 s each on 4 vCPUs (Intel Xeon).", "checks of the proposed structures with the learned potential PET-MAD and D3(BJ), 2 runs (134 atoms): 368 to 654 s each on 8 vCPUs (AMD EPYC).", "r²SCAN+rVV10 search for saddles and their ends in the DFT code, with the learned potential PET-MAD choosing the steps, 2 runs (134 atoms): 798 to 7,319 s each on 32 vCPUs (AMD EPYC, Intel Xeon).", "rev-vdW-DF2 single point of a molecule in the DFT code, with a search for lower electronic states, 2 runs (29 to 37 atoms): 38 to 75 s each on 16 vCPUs (AMD EPYC, Intel Xeon).", "optB88-vdW single point of a molecule in the DFT code, with a search for lower electronic states, 2 runs (29 to 37 atoms): 36 to 72 s each on 16 vCPUs (AMD EPYC, Intel Xeon).", "HSE06-D3(BJ) single point of a molecule in the DFT code, with a search for lower electronic states (37 atoms): 13 s on one H100.", "ωB97M-V single point of a molecule in the DFT code, with a search for lower electronic states (37 atoms): 27 s on one H100.", "rev-vdW-DF2 single point, with a search for lower electronic states, 2 runs (97 to 134 atoms): 76 to 103 s each on 16 vCPUs (AMD EPYC, Intel Xeon).", "optB88-vdW single point, with a search for lower electronic states, 2 runs (97 to 134 atoms): 63 to 79 s each on 16 vCPUs (AMD EPYC).", "HSE06-D3(BJ) single point, with a search for lower electronic states (97 atoms): 26 s on one H200.", "ωB97M-V single point, with a search for lower electronic states (97 atoms): 55 s on one H200.", "rev-vdW-DF2 single points on 4 structures in the DFT code, with a search for lower electronic states, 2 runs (134 atoms): 728 to 1,107 s each on 16 vCPUs (Intel Xeon).", "optB88-vdW single points on 4 structures in the DFT code, with a search for lower electronic states, 2 runs (134 atoms): 382 to 972 s each on 16 vCPUs (AMD EPYC, Intel Xeon).", "HSE06-D3(BJ) single points on 4 structures in the DFT code, with a search for lower electronic states, 2 runs (134 atoms): 4,608 to 6,365 s each on 16 vCPUs (Intel Xeon).", "ωB97M-V single points on 4 structures in the DFT code, with a search for lower electronic states, 2 runs (134 atoms): 9,054 to 20,271 s each on 16 vCPUs (AMD EPYC, Intel Xeon).", "HSE06-D3(BJ) single point of a molecule in the DFT code, with a search for lower electronic states (29 atoms): 178 s on 16 vCPUs (Intel Xeon).", "ωB97M-V single point of a molecule in the DFT code, with a search for lower electronic states (29 atoms): 409 s on 16 vCPUs (Intel Xeon).", "r²SCAN+rVV10 force constants by finite differences in the DFT code, 21 runs (29 to 134 atoms): 145 to 5,966 s each on 16 vCPUs (AMD EPYC, Intel Xeon).", "HSE06-D3(BJ) single point, with a search for lower electronic states (134 atoms): 1,146 s on 16 vCPUs (Intel Xeon).", "ωB97M-V single point, with a search for lower electronic states (134 atoms): 2,209 s on 16 vCPUs (AMD EPYC).", "r²SCAN+rVV10 force constants by finite differences in the DFT code (97 atoms): 666 s on 32 vCPUs (Intel Xeon)."]}